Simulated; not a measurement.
{"formula": "CaGd2Po4", "space_group": "P2/m", "property": "magnetic ordering temperature, exchange couplings and magnons", "method": {"name": "r²SCAN+rVV10 fit to collinear orders' energies, with a classical Monte Carlo", "program": "The DFT code and UppASD 6.0.2", "known_error": "Our tests had too few crystals with such spins to give its error."}, "notes": ["These values belong to the calculated collinear order, which may well not be the real one, and another order would have others.", "The couplings are from the energies of collinear orders, with the relaxed crystal held. 30 runs were made, in cells of up to 28 atoms. The k-meshes have 24 to 80 points.", "The Curie–Weiss temperature is much rougher than an ordering temperature, and can have the wrong sign where couplings compete.", "A coupling's neighbours are the number of such pairs that an atom of its first site has, on average.", "With the same couplings, quantum spins S would have mean-field and Curie–Weiss temperatures (S + 1)/S times as large as these classical ones.", "The model leaves out the spins' dipolar energy, which matters where they order at a few kelvin.", "An element's sites are numbered as they come in the structure.", "The values leave out spin–orbit coupling.", "The remaining notes are on the crystal's structure and ground state.", "Nearly all the compounds of Po from which the hull is built are copies of like elements' compounds, so a missing competing phase is likelier than usual.", "The ground state's band edges weren't searched for again with spin–orbit coupling, so its gap with that may be too wide. The ground state's two gaps alone don't show whether spin–orbit coupling has inverted the bands.", "Without spin–orbit coupling, the gap in r²SCAN+rVV10 of a compound of Pb, Bi or Po can be far wider than the real one, as it is in PbTe and Bi₂Te₃.", "With spin–orbit coupling a gap in r²SCAN+rVV10 is usually too narrow, unless the bands are inverted, so it needn't be nearer the real one than the gap without.", "r²SCAN+rVV10 can choose the wrong magnetic order, or give one to a crystal that really has none."], "caution": "Some of these results are doubtful; see the notes after them.", "structure": {"cell": {"a": 7.718, "b": 4.505, "c": 7.826, "beta": 108.17}, "sites": [["Ca", "1a", 0, 0, 0], ["Gd", "1f", 0, 0.5, 0.5], ["Gd", "1g", 0.5, 0, 0.5], ["Po", "2m", 0.2516, 0, 0.7472], ["Po", "2n", 0.2612, 0.5, 0.2469]], "relaxed_in": "r²SCAN+rVV10", "starting_structure": "a guess, made by putting other elements into another crystal's structure, with its cell estimated from like compounds, by learned potentials and a fit to DFT's volumes"}, "values": {"neel_temperature_K": null, "mean_field_temperature_K": null, "curie_weiss_temperature_K": -6.7, "model_keeps_the_order": null, "magnon_bandwidth_meV": null, "mean_spins_with_what_they_induce_μB": {"Gd1": 7.0, "Gd2": 7.0}, "chief_couplings": [{"pair": "Gd1–Gd2", "distance_Å": 4.47, "neighbours": 4, "spins": "half opposed", "J_meV": -0.04}, {"pair": "Gd1–Gd2", "distance_Å": 7.78, "neighbours": 4, "spins": "half opposed", "J_meV": -0.06}, {"pair": "Gd1–Gd2", "distance_Å": 7.9, "neighbours": 4, "spins": "half opposed", "J_meV": -0.06}, {"pair": "Gd1–Gd1", "distance_Å": 4.5, "neighbours": 2, "spins": "opposed", "J_meV": -0.26}, {"pair": "Gd1–Gd1", "distance_Å": 7.72, "neighbours": 2, "spins": "parallel", "J_meV": -0.08}, {"pair": "Gd1–Gd1", "distance_Å": 7.83, "neighbours": 2, "spins": "parallel", "J_meV": -0.07}, {"pair": "Gd1–Gd1", "distance_Å": 8.94, "neighbours": 4, "spins": "opposed", "J_meV": -0.11}, {"pair": "Gd1–Gd1", "distance_Å": 9.03, "neighbours": 4, "spins": "opposed", "J_meV": -0.05}, {"pair": "Gd2–Gd2", "distance_Å": 4.5, "neighbours": 2, "spins": "opposed", "J_meV": -0.12}, {"pair": "Gd2–Gd2", "distance_Å": 7.83, "neighbours": 2, "spins": "parallel", "J_meV": -0.12}, {"pair": "Gd2–Gd2", "distance_Å": 9.03, "neighbours": 4, "spins": "opposed", "J_meV": -0.06}]}, "ground_state": {"method": "r²SCAN+rVV10", "program": "dft", "energy_above_hull_meV_per_atom": 15, "magnetic_order": "antiferromagnetic"}, "notes_on_the_results": {"notes": ["They are fitted to E = −Σ J e·e over pairs of unit vectors, so a positive J favours parallel spins. There are 15 couplings, out to 9.0 Å, which take in those of longer bonds. Of the couplings, 4 are too small to tell from none, and taken as none. The fit misses the energies by 0.04 meV per spin, where those energies span 1.2 meV per spin. So large a misfit could hide weak couplings that matter, so the results are rough.", "All of one atom's couplings add up to: Gd1 +0.84, Gd2 +0.24 meV. In such a sum each counts as positive where it favours this order. In the model, parallel spins lie 1.1 meV per spin above this order, with the structure held.", "Cooled in UppASD, the model ends in a spiral or canted state, 0.05 meV per spin below this order. That gain is 14.7% of the cooled state's energy. In that state the Gd2–Gd2 pairs at 7.83 Å that are parallel in this order have a mean cosine of −1.00, and the Gd2–Gd2 pairs at 9.03 Å that are opposed in this order have a mean cosine of +0.62. The gain is under twice what the fit misses its own energies by, so it doesn't show which state is really lower.", "In a classical Monte Carlo (UppASD) the cooled state orders at 2.0 K, against 3.3 K in mean field. Since that state isn't the collinear order that was calculated, neither of its temperatures is given as a value."]}, "run_times": {"this_property": ["r²SCAN+rVV10 single point, 28 runs (spin-polarised): from 46 s (14 atoms, 48 k-points) to 5.2 min (28 atoms, 24 k-points) on 16 vCPUs (Intel Xeon), summing to 61 min.", "r²SCAN+rVV10 single point, 2 runs (7 atoms, 80 k-points, spin-polarised): 68 to 71 s each on 4 vCPUs (Intel Xeon).", "UppASD, classical Heisenberg Monte Carlo temperature scan with the model's ground state (4 spins and 46 couplings per cell, supercells of some thousands of spins): 28 s on 16 vCPUs (AMD EPYC).", "Together these used 17 vCPU-hours."]}}